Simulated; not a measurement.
{"formula": "MgFeSi4O10", "space_group": "P4/ncc", "property": "orbital make-up of the electronic states", "method": {"name": "r²SCAN+U (U = 2.5 eV on Fe), with Löwdin's projections of the states", "program": "our DFT code", "known_error": "In our tests on eleven compounds of Cr to Ni, VASP's U, which acts on other orbitals than our DFT code's, gave the d states 1 to 9 points more of the valence edge, in one made the lowest empty state another band's, and moved the d states' centre up by up to 0.4 eV and the anion's p down by up to 0.6 in the five where those were compared, while another choice of orbitals often changes a share by 10 to 60% of itself."}, "notes": ["Our DFT code projects the states on free atoms' orbitals, made orthogonal by Löwdin's method, and our own script averages over energy, so counts and shares are approximate.", "A shell's centre is the mean energy of the middle 80% of its filled states, over all its element's atoms, and its marks are the means around their 10% and 90% points. Its count includes its share of the bonds, so a formally empty shell has one too.", "What a shell has below the lowest energy that is counted, as in the 2s bands of N, O and F, is left out, so its count can be short.", "Energies are from the valence-band top, and states are counted down to −12 eV. A shell may have gaps between its marks, so its centre is a mean and needn't be a level. Weight in a distant band can pull a mark far out, and the centre too.", "The U lowers the filled states of the shell that it acts on and raises the empty ones, so these figures depend on its size.", "The shares of the highest filled and the lowest empty state are means over any states that are degenerate with them. Those within 0.3 eV can differ, since a flatter band nearby can outweigh that state.", "The rest of the states lies in shells that aren't named, such as most elements' outer s, or in no orbital, as between the atoms. Most metals' empty p shells aren't projected on, so their neighbours' counts and shares take in part of that weight.", "The remaining notes are on the crystal's structure and ground state.", "In our tests on oxides, the gap in r²SCAN with a U missed measured ones by 0.5 eV on average, and was about as often too wide as too narrow.", "r²SCAN+U can choose the wrong magnetic order, or give one to a crystal that really has none."], "caution": "The crystal's structure or ground state is in some doubt; see the notes after the results.", "values": {"filled_shells": {"Fe 3d": {"electrons_per_atom": 6.1, "centre_eV": -3.26, "lower_mark_eV": -5.7, "upper_mark_eV": -0.1}, "Si 3p": {"electrons_per_atom": 0.9, "centre_eV": -6.21, "lower_mark_eV": -8.8, "upper_mark_eV": -3.2}, "O 2p": {"electrons_per_atom": 5.2, "centre_eV": -4.22, "lower_mark_eV": -8.2, "upper_mark_eV": -1.9}}, "shares_within_0.3_eV_of_the_valence_band_top_percent": {"Fe 3d": 86, "O 2p": 4, "Si 3p": 1, "the rest": 10}, "shares_within_0.3_eV_of_the_conduction_band_bottom_percent": {"Fe 3d": 93, "O 2p": 4, "Si 3p": 1, "the rest": 3}, "shares_of_the_highest_filled_state_percent": {"Fe 3d": 86, "O 2p": 5, "Si 3p": 1, "the rest": 9}, "shares_of_the_lowest_empty_state_percent": {"Fe 3d": 93, "O 2p": 4, "Si 3p": 1, "the rest": 2}, "other_spins_edge_below_the_valence_band_top_eV": 0.42, "other_spins_edge_above_the_conduction_band_bottom_eV": 0.05, "top_and_bottom_have_opposite_spins": false}, "structure": {"origin_choice": 2, "cell": {"a": 7.238, "c": 14.751}, "sites": [["Mg", "4b", 0.75, 0.25, 0], ["Fe", "4c", 0.25, 0.25, 0.0675], ["Si", "16g", 0.0107, 0.5895, 0.1446], ["O", "8f", 0.5591, 0.4409, 0.25], ["O", "16g", 0.0004, 0.1902, 0.8753], ["O", "16g", 0.0184, 0.6647, 0.4252]], "relaxed_in": "r²SCAN+U (U = 2.5 eV on Fe)", "starting_structure": "a calculated one from the Materials Project"}, "ground_state": {"method": "r²SCAN+U", "program": "our DFT code", "energy_above_hull_meV_per_atom": 60, "magnetic_order": "ferromagnetic", "kind_of_order_is_decided_in_this_method": false}, "notes_on_the_results": {"notes": ["The remaining notes are on the crystal's structure and ground state.", "The magnetic order is undecided, since the lowest states are too close to rank with confidence.", "The electrons with a U may settle in several states, and this is the lowest that a search found in this cell."]}, "run_times": {"this_property": ["Our DFT code, r²SCAN+U single point with density of states (64 atoms, 48 k-points, 256-point k-mesh for the density of states, spin-polarised): 3.2 min on 16 vCPUs (AMD EPYC)."]}}